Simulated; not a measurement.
{"material": "Tc in Au", "family": "solutes and stacking faults in silver and gold", "design": {"metal": "Au", "solute": "Tc"}, "subject": "A solute's effect on the intrinsic stacking fault of an fcc metal", "method": "The DFT code: r²SCAN with PAW at 420 eV and Gaussian smearing of 0.2 eV, extrapolated to none. Periodic stacks of six close-packed layers of four atoms, with and without an intrinsic fault, have their atoms relaxed in a fixed cell, on a mesh of 15×15×5 k-points, or 17×17×6 in Cu. A solute's volume comes from the stress in a cube of 108 atoms, which the learned potential PET-OMat relaxes first. It has 6×6×6 k-points, or 3×3×3 where a solute off centre leaves too little symmetry, which moved three solutes' volumes by 0.3 to 0.8 Å³. Solutes from Ti to Co, Nb to Ru and Ta to Os are given a starting spin. If PET-OMat finds that a rattle lowers any stack with the solute, all four start from its rattled minima. Those stacks, and the ones with spin in Ag or Au, have 11×11×4 k-points, or 13×13×5 in Cu.", "check_against_measurements": {"summary": "Six pure metals' faults were compared with the medians of electron microscopy's values (among them Cockayne 1971, Stobbs 1971, Jenkins 1972, Carter 1977, Mills 1989 and Balk 2001), and the ratio between two of them was about 30% off. Five solutes' slopes were 1.6 mJ/m² off for each at.%, against 2.7 for predicting no change: Sn in Ag (Ruff 1967), and in Cu, where ours were all steeper, Al (Carter 1977 and others), Mn (Phil. Mag. A 56, 161, 1987), Zn (Howie 1961) and Ge (J. Phys. Soc. Japan 18 Suppl. II, 118, 1963), the last two being single alloys of 8 to 10 at.% that we set against other studies' pure Cu. A sixth, Mg in Al (Kritzinger 1967), whose measured change is within its own error, was missed by 36. Those slopes took the pure metal as the zero. After tests in thicker stacks the third layer replaced it, and the same five are then 0.95 mJ/m² off, which is no fresh test. Differences between solutes were tested only within Cu, while nothing checks a solute in Au or the added volume.", "properties": {"slope of the stacking-fault energy": {"bar": "missed, with an error of 1.6 mJ/m² on five solutes in Cu and Ag, which is just at the bar and beats the 2.7 of predicting no change, though counting an imprecise measurement in Al would make both about 15, and the slope's zero has since been changed", "least_change_taken_as_resolved": "2.4 mJ/m² per at.%"}}}, "limits": "All is at 0 K. The solute takes the place of a metal atom and lies at random, so it doesn't gather at the fault, and whether it would dissolve or precipitate isn't tested. Each solute has six images of itself two bond lengths away in its layer, with their spins parallel. The third layer is the slope's zero, which leaves out whatever the solute does from afar, as by swelling the lattice. For six solutes in Cu, five of them picked since their third layer lay far from the pure metal's value, stacks of twelve layers gave slopes within 1.0 mJ/m² of these with their own farthest layer as the zero, and within 2.6 with the pure metal as the zero. All four slopes that were checked in Cu were 0.4 to 1.2 mJ/m² too negative, so the sign of a slope smaller than that is unsure. A solute with spin starts from one state in each cell, and no lower one is sought. In the DFT code, another start lowered the unrelaxed stack with the solute beside the fault by 0.04 to 0.06 eV for Ti in Ag, by 0.02 for V in Au, and by under 0.01 for six other pairs. There 0.01 eV is 0.4 mJ/m² in the slope, so the sign of Ti's in Ag is unsure.", "values": [{"property": "volume that one dissolved atom adds", "value": -0.63, "unit": "Å³"}, {"property": "stacking-fault energy of the pure metal", "value": 32.428, "unit": "mJ/m²"}, {"property": "slope of the stacking-fault energy", "value": 3.009, "unit": "mJ/m² per at.%"}], "report": "Au is fcc here, with a = 4.124 Å and a bulk modulus of 153 GPa.\nIn the grain, Tc (in place of one Au, 12 neighbours at 2.89 Å and the next at 4.14, +2.8 µB) changes the volume by -0.63 Å³, or -4% of one Au atom's. The learned potential PET-OMat relaxed that cell, and r²SCAN relaxed it further.\nAt 0 K, the intrinsic stacking fault of pure Au costs 32.4 mJ/m². With Tc as a quarter of the first, second or third layer from the fault, it costs 47.9, 19.6 or 14.9. In so thin a stack the solute's images can shift all three alike, so the third is taken as the zero. A random solution has the first two's differences from it on both sides of the fault, so each at.% changes the fault's energy by +3.01 mJ/m².\nTc started with a spin, and keeps 2.8 µB with no fault, and 2.9, 2.9 and 2.8 µB with one.", "cells": [{"cell": "clean grain", "dft_version": "0.2.0", "k_mesh": [6, 6, 6], "energy_eV": -1421658.4147126144, "stress_GPa": [[-0.0061, 0.0, 0.0], [0.0, -0.0061, 0.0], [0.0, 0.0, -0.0061]], "total_site_moment_bohr_magnetons": 0.0, "start_made_by": "the ideal lattice", "start_angstrom": {"symbols": ["Au", "Au", "Au", "Au", "Au", "Au", "Au", "Au", "Au", "Au", "Au", "Au", "Au", "Au", "Au", "Au", "Au", "Au", "Au", "Au", "Au", "Au", "Au", "Au", "Au", "Au", "Au", "Au", "Au", "Au", "Au", "Au", "Au", "Au", "Au", "Au", "Au", "Au", "Au", "Au", "Au", "Au", "Au", "Au", "Au", "Au", "Au", "Au", "Au", "Au", "Au", "Au", "Au", "Au", "Au", "Au", "Au", "Au", "Au", "Au", "Au", "Au", "Au", "Au", "Au", "Au", "Au", "Au", "Au", "Au", "Au", "Au", "Au", "Au", "Au", "Au", "Au", "Au", "Au", "Au", "Au", "Au", "Au", "Au", "Au", "Au", "Au", "Au", "Au", "Au", "Au", "Au", "Au", "Au", "Au", "Au", "Au", "Au", "Au", "Au", "Au", "Au", "Au", "Au", "Au", "Au", "Au", "Au"], "cell": [[12.3729, 0.0, 0.0], [0.0, 12.3729, 0.0], [0.0, 0.0, 12.3729]], "positions": [[0.0, 0.0, 0.0], [0.0, 2.06215, 2.06215], [2.06215, 0.0, 2.06215], [2.06215, 2.06215, 0.0], [0.0, 0.0, 4.1243], [0.0, 2.06215, 6.18645], [2.06215, 0.0, 6.18645], [2.06215, 2.06215, 4.1243], [0.0, 0.0, 8.2486], [0.0, 2.06215, 10.31075], [2.06215, 0.0, 10.31075], [2.06215, 2.06215, 8.2486], [0.0, 4.1243, 0.0], [0.0, 6.18645, 2.06215], [2.06215, 4.1243, 2.06215], [2.06215, 6.18645, 0.0], [0.0, 4.1243, 4.1243], [0.0, 6.18645, 6.18645], [2.06215, 4.1243, 6.18645], [2.06215, 6.18645, 4.1243], [0.0, 4.1243, 8.2486], [0.0, 6.18645, 10.31075], [2.06215, 4.1243, 10.31075], [2.06215, 6.18645, 8.2486], [0.0, 8.2486, 0.0], [0.0, 10.31075, 2.06215], [2.06215, 8.2486, 2.06215], [2.06215, 10.31075, 0.0], [0.0, 8.2486, 4.1243], [0.0, 10.31075, 6.18645], [2.06215, 8.2486, 6.18645], [2.06215, 10.31075, 4.1243], [0.0, 8.2486, 8.2486], [0.0, 10.31075, 10.31075], [2.06215, 8.2486, 10.31075], [2.06215, 10.31075, 8.2486], [4.1243, 0.0, 0.0], [4.1243, 2.06215, 2.06215], [6.18645, 0.0, 2.06215], [6.18645, 2.06215, 0.0], [4.1243, 0.0, 4.1243], [4.1243, 2.06215, 6.18645], [6.18645, 0.0, 6.18645], [6.18645, 2.06215, 4.1243], [4.1243, 0.0, 8.2486], [4.1243, 2.06215, 10.31075], [6.18645, 0.0, 10.31075], [6.18645, 2.06215, 8.2486], [4.1243, 4.1243, 0.0], [4.1243, 6.18645, 2.06215], [6.18645, 4.1243, 2.06215], [6.18645, 6.18645, 0.0], [4.1243, 4.1243, 4.1243], [4.1243, 6.18645, 6.18645], [6.18645, 4.1243, 6.18645], [6.18645, 6.18645, 4.1243], [4.1243, 4.1243, 8.2486], [4.1243, 6.18645, 10.31075], [6.18645, 4.1243, 10.31075], [6.18645, 6.18645, 8.2486], [4.1243, 8.2486, 0.0], [4.1243, 10.31075, 2.06215], [6.18645, 8.2486, 2.06215], [6.18645, 10.31075, 0.0], [4.1243, 8.2486, 4.1243], [4.1243, 10.31075, 6.18645], [6.18645, 8.2486, 6.18645], [6.18645, 10.31075, 4.1243], [4.1243, 8.2486, 8.2486], [4.1243, 10.31075, 10.31075], [6.18645, 8.2486, 10.31075], [6.18645, 10.31075, 8.2486], [8.2486, 0.0, 0.0], [8.2486, 2.06215, 2.06215], [10.31075, 0.0, 2.06215], [10.31075, 2.06215, 0.0], [8.2486, 0.0, 4.1243], [8.2486, 2.06215, 6.18645], [10.31075, 0.0, 6.18645], [10.31075, 2.06215, 4.1243], [8.2486, 0.0, 8.2486], [8.2486, 2.06215, 10.31075], [10.31075, 0.0, 10.31075], [10.31075, 2.06215, 8.2486], [8.2486, 4.1243, 0.0], [8.2486, 6.18645, 2.06215], [10.31075, 4.1243, 2.06215], [10.31075, 6.18645, 0.0], [8.2486, 4.1243, 4.1243], [8.2486, 6.18645, 6.18645], [10.31075, 4.1243, 6.18645], [10.31075, 6.18645, 4.1243], [8.2486, 4.1243, 8.2486], [8.2486, 6.18645, 10.31075], [10.31075, 4.1243, 10.31075], [10.31075, 6.18645, 8.2486], [8.2486, 8.2486, 0.0], [8.2486, 10.31075, 2.06215], [10.31075, 8.2486, 2.06215], [10.31075, 10.31075, 0.0], [8.2486, 8.2486, 4.1243], [8.2486, 10.31075, 6.18645], [10.31075, 8.2486, 6.18645], [10.31075, 10.31075, 4.1243], [8.2486, 8.2486, 8.2486], [8.2486, 10.31075, 10.31075], [10.31075, 8.2486, 10.31075], [10.31075, 10.31075, 8.2486]]}, "relaxed_by_dft_angstrom": {"symbols": ["Au", "Au", "Au", "Au", "Au", "Au", "Au", "Au", "Au", "Au", "Au", "Au", "Au", "Au", "Au", "Au", "Au", "Au", "Au", "Au", "Au", "Au", "Au", "Au", "Au", "Au", "Au", "Au", "Au", "Au", "Au", "Au", "Au", "Au", "Au", "Au", "Au", "Au", "Au", "Au", "Au", "Au", "Au", "Au", "Au", "Au", "Au", "Au", "Au", "Au", "Au", "Au", "Au", "Au", "Au", "Au", "Au", "Au", "Au", "Au", "Au", "Au", "Au", "Au", "Au", "Au", "Au", "Au", "Au", "Au", "Au", "Au", "Au", "Au", "Au", "Au", "Au", "Au", "Au", "Au", "Au", "Au", "Au", "Au", "Au", "Au", "Au", "Au", "Au", "Au", "Au", "Au", "Au", "Au", "Au", "Au", "Au", "Au", "Au", "Au", "Au", "Au", "Au", "Au", "Au", "Au", "Au", "Au"], "cell": [[12.3729, 0.0, 0.0], [0.0, 12.3729, 0.0], [0.0, 0.0, 12.3729]], "positions": [[0.0, 0.0, 0.0], [0.0, 2.06215, 2.06215], [2.06215, 0.0, 2.06215], [2.06215, 2.06215, 0.0], [0.0, 0.0, 4.1243], [0.0, 2.06215, 6.18645], [2.06215, 0.0, 6.18645], [2.06215, 2.06215, 4.1243], [0.0, 0.0, 8.2486], [0.0, 2.06215, 10.31075], [2.06215, 0.0, 10.31075], [2.06215, 2.06215, 8.2486], [0.0, 4.1243, 0.0], [0.0, 6.18645, 2.06215], [2.06215, 4.1243, 2.06215], [2.06215, 6.18645, 0.0], [0.0, 4.1243, 4.1243], [0.0, 6.18645, 6.18645], [2.06215, 4.1243, 6.18645], [2.06215, 6.18645, 4.1243], [0.0, 4.1243, 8.2486], [0.0, 6.18645, 10.31075], [2.06215, 4.1243, 10.31075], [2.06215, 6.18645, 8.2486], [0.0, 8.2486, 0.0], [0.0, 10.31075, 2.06215], [2.06215, 8.2486, 2.06215], [2.06215, 10.31075, 0.0], [0.0, 8.2486, 4.1243], [0.0, 10.31075, 6.18645], [2.06215, 8.2486, 6.18645], [2.06215, 10.31075, 4.1243], [0.0, 8.2486, 8.2486], [0.0, 10.31075, 10.31075], [2.06215, 8.2486, 10.31075], [2.06215, 10.31075, 8.2486], [4.1243, 0.0, 0.0], [4.1243, 2.06215, 2.06215], [6.18645, 0.0, 2.06215], [6.18645, 2.06215, 0.0], [4.1243, 0.0, 4.1243], [4.1243, 2.06215, 6.18645], [6.18645, 0.0, 6.18645], [6.18645, 2.06215, 4.1243], [4.1243, 0.0, 8.2486], [4.1243, 2.06215, 10.31075], [6.18645, 0.0, 10.31075], [6.18645, 2.06215, 8.2486], [4.1243, 4.1243, 0.0], [4.1243, 6.18645, 2.06215], [6.18645, 4.1243, 2.06215], [6.18645, 6.18645, 0.0], [4.1243, 4.1243, 4.1243], [4.1243, 6.18645, 6.18645], [6.18645, 4.1243, 6.18645], [6.18645, 6.18645, 4.1243], [4.1243, 4.1243, 8.2486], [4.1243, 6.18645, 10.31075], [6.18645, 4.1243, 10.31075], [6.18645, 6.18645, 8.2486], [4.1243, 8.2486, 0.0], [4.1243, 10.31075, 2.06215], [6.18645, 8.2486, 2.06215], [6.18645, 10.31075, 0.0], [4.1243, 8.2486, 4.1243], [4.1243, 10.31075, 6.18645], [6.18645, 8.2486, 6.18645], [6.18645, 10.31075, 4.1243], [4.1243, 8.2486, 8.2486], [4.1243, 10.31075, 10.31075], [6.18645, 8.2486, 10.31075], [6.18645, 10.31075, 8.2486], [8.2486, 0.0, 0.0], [8.2486, 2.06215, 2.06215], [10.31075, 0.0, 2.06215], [10.31075, 2.06215, 0.0], [8.2486, 0.0, 4.1243], [8.2486, 2.06215, 6.18645], [10.31075, 0.0, 6.18645], [10.31075, 2.06215, 4.1243], [8.2486, 0.0, 8.2486], [8.2486, 2.06215, 10.31075], [10.31075, 0.0, 10.31075], [10.31075, 2.06215, 8.2486], [8.2486, 4.1243, 0.0], [8.2486, 6.18645, 2.06215], [10.31075, 4.1243, 2.06215], [10.31075, 6.18645, 0.0], [8.2486, 4.1243, 4.1243], [8.2486, 6.18645, 6.18645], [10.31075, 4.1243, 6.18645], [10.31075, 6.18645, 4.1243], [8.2486, 4.1243, 8.2486], [8.2486, 6.18645, 10.31075], [10.31075, 4.1243, 10.31075], [10.31075, 6.18645, 8.2486], [8.2486, 8.2486, 0.0], [8.2486, 10.31075, 2.06215], [10.31075, 8.2486, 2.06215], [10.31075, 10.31075, 0.0], [8.2486, 8.2486, 4.1243], [8.2486, 10.31075, 6.18645], [10.31075, 8.2486, 6.18645], [10.31075, 10.31075, 4.1243], [8.2486, 8.2486, 8.2486], [8.2486, 10.31075, 10.31075], [10.31075, 8.2486, 10.31075], [10.31075, 10.31075, 8.2486]]}}, {"cell": "grain with one Tc", "site": "in place of one Au, 12 neighbours at 2.89 Å and the next at 4.14, +2.8 µB", "energy_from_the_grain_eV": 0.0, "dft_version": "0.2.0", "k_mesh": [6, 6, 6], "energy_eV": -1413903.180481152, "stress_GPa": [[0.0447, -0.0, -0.0], [-0.0, 0.0447, -0.0], [-0.0, -0.0, 0.0447]], "total_site_moment_bohr_magnetons": 3.12, "start_made_by": "relaxation in the learned potential PET-OMat", "start_angstrom": {"symbols": ["Tc", "Au", "Au", "Au", "Au", "Au", "Au", "Au", "Au", "Au", "Au", "Au", "Au", "Au", "Au", "Au", "Au", "Au", "Au", "Au", "Au", "Au", "Au", "Au", "Au", "Au", "Au", "Au", "Au", "Au", "Au", "Au", "Au", "Au", "Au", "Au", "Au", "Au", "Au", "Au", "Au", "Au", "Au", "Au", "Au", "Au", "Au", "Au", "Au", "Au", "Au", "Au", "Au", "Au", "Au", "Au", "Au", "Au", "Au", "Au", "Au", "Au", "Au", "Au", "Au", "Au", "Au", "Au", "Au", "Au", "Au", "Au", "Au", "Au", "Au", "Au", "Au", "Au", "Au", "Au", "Au", "Au", "Au", "Au", "Au", "Au", "Au", "Au", "Au", "Au", "Au", "Au", "Au", "Au", "Au", "Au", "Au", "Au", "Au", "Au", "Au", "Au", "Au", "Au", "Au", "Au", "Au", "Au"], "cell": [[12.3729, 0.0, 0.0], [0.0, 12.3729, 0.0], [0.0, 0.0, 12.3729]], "positions": [[0.001142, 0.002503, 0.005775], [0.001142, 2.038659, 2.041931], [2.037298, 0.002503, 2.041931], [2.037298, 2.038659, 0.005775], [0.001142, 0.002503, 4.160633], [0.001142, 2.075566, 6.192225], [2.074204, 0.002503, 6.192225], [2.059417, 2.060779, 4.124721], [0.001142, 0.002503, 8.223817], [0.001142, 2.038659, 10.342519], [2.037298, 0.002503, 10.342519], [2.059417, 2.060779, 8.259729], [0.001142, 4.157362, 0.005775], [0.001142, 6.188953, 2.078838], [2.059417, 4.121449, 2.064051], [2.074204, 6.188953, 0.005775], [0.001142, 4.117784, 4.121056], [0.001142, 6.188953, 6.192225], [2.063527, 4.127364, 6.192225], [2.063527, 6.188953, 4.130636], [0.001142, 4.117784, 8.263394], [0.001142, 6.188953, 10.305612], [2.059417, 4.121449, 10.320399], [2.063527, 6.188953, 8.253814], [0.001142, 8.220545, 0.005775], [0.001142, 10.339247, 2.041931], [2.059417, 8.256457, 2.064051], [2.037298, 10.339247, 0.005775], [0.001142, 8.260123, 4.121056], [0.001142, 10.30234, 6.192225], [2.063527, 8.250542, 6.192225], [2.059417, 10.317128, 4.124721], [0.001142, 8.260123, 8.263394], [0.001142, 10.339247, 10.342519], [2.059417, 8.256457, 10.320399], [2.059417, 10.317128, 8.259729], [4.156, 0.002503, 0.005775], [4.120087, 2.060779, 2.064051], [6.187592, 0.002503, 2.078838], [6.187592, 2.075566, 0.005775], [4.116422, 0.002503, 4.121056], [4.126003, 2.064889, 6.192225], [6.187592, 0.002503, 6.192225], [6.187592, 2.064889, 4.130636], [4.116422, 0.002503, 8.263394], [4.120087, 2.060779, 10.320399], [6.187592, 0.002503, 10.305612], [6.187592, 2.064889, 8.253814], [4.116422, 4.117784, 0.005775], [4.126003, 6.188953, 2.06816], [6.187592, 4.127364, 2.06816], [6.187592, 6.188953, 0.005775], [4.122629, 4.123991, 4.127263], [4.125689, 6.188953, 6.192225], [6.187592, 4.127051, 6.192225], [6.187592, 6.188953, 4.130323], [4.122629, 4.123991, 8.257187], [4.126003, 6.188953, 10.316289], [6.187592, 4.127364, 10.316289], [6.187592, 6.188953, 8.254127], [4.116422, 8.260123, 0.005775], [4.120087, 10.317128, 2.064051], [6.187592, 8.250542, 2.06816], [6.187592, 10.30234, 0.005775], [4.122629, 8.253915, 4.127263], [4.126003, 10.313018, 6.192225], [6.187592, 8.250856, 6.192225], [6.187592, 10.313018, 4.130636], [4.122629, 8.253915, 8.257187], [4.120087, 10.317128, 10.320399], [6.187592, 8.250542, 10.316289], [6.187592, 10.313018, 8.253814], [8.219183, 0.002503, 0.005775], [8.255096, 2.060779, 2.064051], [10.337885, 0.002503, 2.041931], [10.337885, 2.038659, 0.005775], [8.258761, 0.002503, 4.121056], [8.24918, 2.064889, 6.192225], [10.300979, 0.002503, 6.192225], [10.315766, 2.060779, 4.124721], [8.258761, 0.002503, 8.263394], [8.255096, 2.060779, 10.320399], [10.337885, 0.002503, 10.342519], [10.315766, 2.060779, 8.259729], [8.258761, 4.117784, 0.005775], [8.24918, 6.188953, 2.06816], [10.315766, 4.121449, 2.064051], [10.300979, 6.188953, 0.005775], [8.252554, 4.123991, 4.127263], [8.249494, 6.188953, 6.192225], [10.311656, 4.127364, 6.192225], [10.311656, 6.188953, 4.130636], [8.252554, 4.123991, 8.257187], [8.24918, 6.188953, 10.316289], [10.315766, 4.121449, 10.320399], [10.311656, 6.188953, 8.253814], [8.258761, 8.260123, 0.005775], [8.255096, 10.317128, 2.064051], [10.315766, 8.256457, 2.064051], [10.337885, 10.339247, 0.005775], [8.252554, 8.253915, 4.127263], [8.24918, 10.313018, 6.192225], [10.311656, 8.250542, 6.192225], [10.315766, 10.317128, 4.124721], [8.252554, 8.253915, 8.257187], [8.255096, 10.317128, 10.320399], [10.315766, 8.256457, 10.320399], [10.315766, 10.317128, 8.259729]]}, "relaxed_by_dft_angstrom": {"symbols": ["Tc", "Au", "Au", "Au", "Au", "Au", "Au", "Au", "Au", "Au", "Au", "Au", "Au", "Au", "Au", "Au", "Au", "Au", "Au", "Au", "Au", "Au", "Au", "Au", "Au", "Au", "Au", "Au", "Au", "Au", "Au", "Au", "Au", "Au", "Au", "Au", "Au", "Au", "Au", "Au", "Au", "Au", "Au", "Au", "Au", "Au", "Au", "Au", "Au", "Au", "Au", "Au", "Au", "Au", "Au", "Au", "Au", "Au", "Au", "Au", "Au", "Au", "Au", "Au", "Au", "Au", "Au", "Au", "Au", "Au", "Au", "Au", "Au", "Au", "Au", "Au", "Au", "Au", "Au", "Au", "Au", "Au", "Au", "Au", "Au", "Au", "Au", "Au", "Au", "Au", "Au", "Au", "Au", "Au", "Au", "Au", "Au", "Au", "Au", "Au", "Au", "Au", "Au", "Au", "Au", "Au", "Au", "Au"], "cell": [[12.3729, 0.0, 0.0], [0.0, 12.3729, 0.0], [0.0, 0.0, 12.3729]], "positions": [[0.001142, 0.002503, 0.005775], [0.001142, 2.047553, 2.050825], [2.046192, 0.002503, 2.050825], [2.046192, 2.047553, 0.005775], [0.001142, 0.002503, 4.145703], [0.001142, 2.068835, 6.192225], [2.067474, 0.002503, 6.192225], [2.062518, 2.063879, 4.1281], [0.001142, 0.002503, 8.238747], [0.001142, 2.047553, 10.333625], [2.046192, 0.002503, 10.333625], [2.062518, 2.063879, 8.25635], [0.001142, 4.142431, 0.005775], [0.001142, 6.188953, 2.072107], [2.062518, 4.124829, 2.067151], [2.067474, 6.188953, 0.005775], [0.001142, 4.121614, 4.124886], [0.001142, 6.188953, 6.192225], [2.062318, 4.127297, 6.192225], [2.062318, 6.188953, 4.130569], [0.001142, 4.121614, 8.259564], [0.001142, 6.188953, 10.312343], [2.062518, 4.124829, 10.317299], [2.062318, 6.188953, 8.253881], [0.001142, 8.235475, 0.005775], [0.001142, 10.330353, 2.050825], [2.062518, 8.253078, 2.067151], [2.046192, 10.330353, 0.005775], [0.001142, 8.256293, 4.124886], [0.001142, 10.309071, 6.192225], [2.062318, 8.250609, 6.192225], [2.062518, 10.314027, 4.1281], [0.001142, 8.256293, 8.259564], [0.001142, 10.330353, 10.333625], [2.062518, 8.253078, 10.317299], [2.062518, 10.314027, 8.25635], [4.14107, 0.002503, 0.005775], [4.123467, 2.063879, 2.067151], [6.187592, 0.002503, 2.072107], [6.187592, 2.068835, 0.005775], [4.120252, 0.002503, 4.124886], [4.125936, 2.06368, 6.192225], [6.187592, 0.002503, 6.192225], [6.187592, 2.06368, 4.130569], [4.120252, 0.002503, 8.259564], [4.123467, 2.063879, 10.317299], [6.187592, 0.002503, 10.312343], [6.187592, 2.06368, 8.253881], [4.120252, 4.121614, 0.005775], [4.125936, 6.188953, 2.066952], [6.187592, 4.127297, 2.066952], [6.187592, 6.188953, 0.005775], [4.12558, 4.126941, 4.130213], [4.124846, 6.188953, 6.192225], [6.187592, 4.126208, 6.192225], [6.187592, 6.188953, 4.12948], [4.12558, 4.126941, 8.254237], [4.125936, 6.188953, 10.317498], [6.187592, 4.127297, 10.317498], [6.187592, 6.188953, 8.25497], [4.120252, 8.256293, 0.005775], [4.123467, 10.314027, 2.067151], [6.187592, 8.250609, 2.066952], [6.187592, 10.309071, 0.005775], [4.12558, 8.250965, 4.130213], [4.125936, 10.314227, 6.192225], [6.187592, 8.251698, 6.192225], [6.187592, 10.314227, 4.130569], [4.12558, 8.250965, 8.254237], [4.123467, 10.314027, 10.317299], [6.187592, 8.250609, 10.317498], [6.187592, 10.314227, 8.253881], [8.234114, 0.002503, 0.005775], [8.251716, 2.063879, 2.067151], [10.328991, 0.002503, 2.050825], [10.328991, 2.047553, 0.005775], [8.254931, 0.002503, 4.124886], [8.249248, 2.06368, 6.192225], [10.30771, 0.002503, 6.192225], [10.312666, 2.063879, 4.1281], [8.254931, 0.002503, 8.259564], [8.251716, 2.063879, 10.317299], [10.328991, 0.002503, 10.333625], [10.312666, 2.063879, 8.25635], [8.254931, 4.121614, 0.005775], [8.249248, 6.188953, 2.066952], [10.312666, 4.124829, 2.067151], [10.30771, 6.188953, 0.005775], [8.249603, 4.126941, 4.130213], [8.250337, 6.188953, 6.192225], [10.312865, 4.127297, 6.192225], [10.312865, 6.188953, 4.130569], [8.249603, 4.126941, 8.254237], [8.249248, 6.188953, 10.317498], [10.312666, 4.124829, 10.317299], [10.312865, 6.188953, 8.253881], [8.254931, 8.256293, 0.005775], [8.251716, 10.314027, 2.067151], [10.312666, 8.253078, 2.067151], [10.328991, 10.330353, 0.005775], [8.249603, 8.250965, 4.130213], [8.249248, 10.314227, 6.192225], [10.312865, 8.250609, 6.192225], [10.312666, 10.314027, 4.1281], [8.249603, 8.250965, 8.254237], [8.251716, 10.314027, 10.317299], [10.312666, 8.253078, 10.317299], [10.312666, 10.314027, 8.25635]]}}, {"cell": "close-packed stack, pure, with no fault", "dft_version": "0.2.0", "k_mesh": [15, 15, 5], "energy_eV": -315924.10330173257, "stress_GPa": [[-0.015, 0.0, -0.0], [0.0, -0.015, -0.0], [-0.0, -0.0, -0.097]], "total_site_moment_bohr_magnetons": 0.0, "start_made_by": "the ideal lattice", "start_angstrom": {"symbols": ["Au", "Au", "Au", "Au", "Au", "Au", "Au", "Au", "Au", "Au", "Au", "Au", "Au", "Au", "Au", "Au", "Au", "Au", "Au", "Au", "Au", "Au", "Au", "Au"], "cell": [[5.832217, -0.0, -0.0], [2.916108, 5.050848, -0.0], [0.0, -0.0, 14.285955]], "positions": [[0.0, 0.0, 0.0], [1.458054, 2.525424, -0.0], [2.916108, -0.0, -0.0], [4.374163, 2.525424, -0.0], [1.458054, 0.841808, 2.380993], [2.916108, 3.367232, 2.380993], [4.374163, 0.841808, 2.380993], [5.832217, 3.367232, 2.380993], [2.916108, 1.683616, 4.761985], [4.374163, 4.20904, 4.761985], [5.832217, 1.683616, 4.761985], [7.290271, 4.20904, 4.761985], [4.374163, 2.525424, 7.142978], [2.916108, -0.0, 7.142978], [1.458054, 2.525424, 7.142978], [-0.0, -0.0, 7.142978], [5.832217, 3.367232, 9.52397], [4.374163, 0.841808, 9.52397], [2.916108, 3.367232, 9.52397], [1.458054, 0.841808, 9.52397], [7.290271, 4.20904, 11.904963], [5.832217, 1.683616, 11.904963], [4.374163, 4.20904, 11.904963], [2.916108, 1.683616, 11.904963]]}, "relaxed_by_dft_angstrom": {"symbols": ["Au", "Au", "Au", "Au", "Au", "Au", "Au", "Au", "Au", "Au", "Au", "Au", "Au", "Au", "Au", "Au", "Au", "Au", "Au", "Au", "Au", "Au", "Au", "Au"], "cell": [[5.832217, 0.0, 0.0], [2.916108, 5.050848, 0.0], [0.0, 0.0, 14.285955]], "positions": [[0.0, 0.0, 0.0], [1.458054, 2.525424, 0.0], [2.916109, 0.0, 0.0], [4.374163, 2.525424, 0.0], [1.458054, 0.841808, 2.380993], [2.916108, 3.367232, 2.380993], [4.374163, 0.841808, 2.380993], [5.832217, 3.367232, 2.380993], [2.916108, 1.683616, 4.761985], [4.374162, 4.20904, 4.761985], [5.832217, 1.683616, 4.761985], [7.290271, 4.20904, 4.761985], [4.374163, 2.525424, 7.142978], [2.916109, 0.0, 7.142978], [1.458054, 2.525424, 7.142978], [0.0, 0.0, 7.142978], [5.832217, 3.367232, 9.52397], [4.374163, 0.841808, 9.52397], [2.916108, 3.367232, 9.52397], [1.458054, 0.841808, 9.52397], [7.290271, 4.20904, 11.904963], [5.832217, 1.683616, 11.904963], [4.374162, 4.20904, 11.904963], [2.916108, 1.683616, 11.904963]]}}, {"cell": "close-packed stack, pure, with a fault", "dft_version": "0.2.0", "k_mesh": [15, 15, 5], "energy_eV": -315924.04367956345, "stress_GPa": [[0.1428, 0.0055, 0.0061], [0.0055, 0.1492, -0.0035], [0.0061, -0.0035, -0.6227]], "total_site_moment_bohr_magnetons": 0.0, "start_made_by": "the ideal lattice", "start_angstrom": {"symbols": ["Au", "Au", "Au", "Au", "Au", "Au", "Au", "Au", "Au", "Au", "Au", "Au", "Au", "Au", "Au", "Au", "Au", "Au", "Au", "Au", "Au", "Au", "Au", "Au"], "cell": [[5.832217, -0.0, -0.0], [2.916108, 5.050848, -0.0], [-1.458054, 0.841808, 14.285955]], "positions": [[0.0, 0.0, 0.0], [1.458054, 2.525424, -0.0], [2.916108, -0.0, -0.0], [4.374163, 2.525424, -0.0], [1.458054, 0.841808, 2.380993], [2.916108, 3.367232, 2.380993], [4.374163, 0.841808, 2.380993], [5.832217, 3.367232, 2.380993], [2.916108, 1.683616, 4.761985], [4.374163, 4.20904, 4.761985], [5.832217, 1.683616, 4.761985], [7.290271, 4.20904, 4.761985], [4.374163, 2.525424, 7.142978], [5.832217, 5.050848, 7.142978], [1.458054, 2.525424, 7.142978], [2.916108, 5.050848, 7.142978], [5.832217, 3.367232, 9.52397], [4.374163, 0.841808, 9.52397], [2.916108, 3.367232, 9.52397], [1.458054, 0.841808, 9.52397], [1.458054, 4.20904, 11.904963], [0.0, 1.683616, 11.904963], [4.374163, 4.20904, 11.904963], [2.916108, 1.683616, 11.904963]]}, "relaxed_by_dft_angstrom": {"symbols": ["Au", "Au", "Au", "Au", "Au", "Au", "Au", "Au", "Au", "Au", "Au", "Au", "Au", "Au", "Au", "Au", "Au", "Au", "Au", "Au", "Au", "Au", "Au", "Au"], "cell": [[5.832217, 0.0, 0.0], [2.916108, 5.050848, 0.0], [-1.458054, 0.841808, 14.285955]], "positions": [[-7.6e-05, 4.4e-05, 0.008715], [1.457978, 2.525468, 0.008715], [2.916033, 4.4e-05, 0.008715], [4.374087, 2.525468, 0.008715], [1.45807, 0.841799, 2.394103], [2.916124, 3.367223, 2.394103], [4.374178, 0.841799, 2.394103], [5.832232, 3.367223, 2.394103], [2.916099, 1.683621, 4.766628], [4.374153, 4.209045, 4.766628], [5.832208, 1.683621, 4.766628], [7.290262, 4.209045, 4.766628], [4.374172, 2.525419, 7.138335], [5.832226, 5.050843, 7.138335], [1.458063, 2.525419, 7.138335], [2.916117, 5.050843, 7.138335], [5.832201, 3.367241, 9.51086], [4.374147, 0.841817, 9.51086], [2.916093, 3.367241, 9.51086], [1.458039, 0.841817, 9.51086], [1.45813, 4.208996, 11.896248], [7.6e-05, 1.683572, 11.896248], [4.374238, 4.208996, 11.896248], [2.916184, 1.683572, 11.896248]]}}, {"cell": "close-packed stack, one Tc, with no fault", "dft_version": "0.2.0", "k_mesh": [11, 11, 4], "energy_eV": -308168.6377770326, "stress_GPa": [[-0.2179, 0.0, -0.0], [0.0, -0.2179, -0.0], [-0.0, -0.0, 0.0624]], "total_site_moment_bohr_magnetons": 3.12, "start_made_by": "the ideal lattice", "start_angstrom": {"symbols": ["Tc", "Au", "Au", "Au", "Au", "Au", "Au", "Au", "Au", "Au", "Au", "Au", "Au", "Au", "Au", "Au", "Au", "Au", "Au", "Au", "Au", "Au", "Au", "Au"], "cell": [[5.829388, -0.0, 0.0], [2.914694, 5.048398, 0.0], [0.0, -0.0, 14.279027]], "positions": [[0.0, 0.0, 0.0], [1.457347, 2.524199, 0.0], [2.914694, -0.0, 0.0], [4.372041, 2.524199, 0.0], [1.457347, 0.8414, 2.379838], [2.914694, 3.365599, 2.379838], [4.372041, 0.8414, 2.379838], [5.829388, 3.365599, 2.379838], [2.914694, 1.682799, 4.759676], [4.372041, 4.206999, 4.759676], [5.829388, 1.682799, 4.759676], [7.286735, 4.206999, 4.759676], [4.372041, 2.524199, 7.139513], [2.914694, -0.0, 7.139513], [1.457347, 2.524199, 7.139513], [0.0, -0.0, 7.139513], [5.829388, 3.365599, 9.519351], [4.372041, 0.8414, 9.519351], [2.914694, 3.365599, 9.519351], [1.457347, 0.8414, 9.519351], [7.286735, 4.206999, 11.899189], [5.829388, 1.682799, 11.899189], [4.372041, 4.206999, 11.899189], [2.914694, 1.682799, 11.899189]]}, "relaxed_by_dft_angstrom": {"symbols": ["Tc", "Au", "Au", "Au", "Au", "Au", "Au", "Au", "Au", "Au", "Au", "Au", "Au", "Au", "Au", "Au", "Au", "Au", "Au", "Au", "Au", "Au", "Au", "Au"], "cell": [[5.829388, 0.0, 0.0], [2.914694, 5.048398, 0.0], [0.0, 0.0, 14.279027]], "positions": [[-0.0, 0.0, -0.0], [1.457347, 2.524199, -0.0], [2.914694, 0.0, -0.0], [4.372041, 2.524199, -0.0], [1.446768, 0.835292, 2.351708], [2.914694, 3.377815, 2.351708], [4.38262, 0.835292, 2.351708], [5.829388, 3.365599, 2.40602], [2.914694, 1.6828, 4.737669], [4.369432, 4.208505, 4.761075], [5.829388, 1.679787, 4.761075], [7.289344, 4.208505, 4.761075], [4.372041, 2.524199, 7.139513], [2.914694, 0.0, 7.139513], [1.457347, 2.524199, 7.139513], [-0.0, 0.0, 7.139513], [5.829388, 3.365599, 9.541358], [4.37465, 0.839894, 9.517952], [2.914694, 3.368611, 9.517952], [1.454738, 0.839894, 9.517952], [7.297314, 4.213106, 11.927319], [5.829388, 1.670584, 11.927319], [4.361462, 4.213106, 11.927319], [2.914694, 1.6828, 11.873007]]}}, {"cell": "close-packed stack, one Tc in layer 1 from a fault", "dft_version": "0.2.0", "k_mesh": [11, 11, 4], "energy_eV": -308168.54982308677, "stress_GPa": [[-0.0464, 0.0107, 0.0048], [0.0107, -0.034, -0.0028], [0.0048, -0.0028, -0.6173]], "total_site_moment_bohr_magnetons": 3.31, "start_made_by": "the ideal lattice", "start_angstrom": {"symbols": ["Tc", "Au", "Au", "Au", "Au", "Au", "Au", "Au", "Au", "Au", "Au", "Au", "Au", "Au", "Au", "Au", "Au", "Au", "Au", "Au", "Au", "Au", "Au", "Au"], "cell": [[5.829388, -0.0, 0.0], [2.914694, 5.048398, 0.0], [-1.457347, 0.8414, 14.279027]], "positions": [[0.0, 0.0, 0.0], [1.457347, 2.524199, 0.0], [2.914694, -0.0, 0.0], [4.372041, 2.524199, 0.0], [1.457347, 0.8414, 2.379838], [2.914694, 3.365599, 2.379838], [4.372041, 0.8414, 2.379838], [5.829388, 3.365599, 2.379838], [2.914694, 1.682799, 4.759676], [4.372041, 4.206999, 4.759676], [5.829388, 1.682799, 4.759676], [7.286735, 4.206999, 4.759676], [4.372041, 2.524199, 7.139513], [5.829388, 5.048398, 7.139513], [1.457347, 2.524199, 7.139513], [2.914694, 5.048398, 7.139513], [5.829388, 3.365599, 9.519351], [4.372041, 0.8414, 9.519351], [2.914694, 3.365599, 9.519351], [1.457347, 0.8414, 9.519351], [1.457347, 4.206999, 11.899189], [-0.0, 1.682799, 11.899189], [4.372041, 4.206999, 11.899189], [2.914694, 1.682799, 11.899189]]}, "relaxed_by_dft_angstrom": {"symbols": ["Tc", "Au", "Au", "Au", "Au", "Au", "Au", "Au", "Au", "Au", "Au", "Au", "Au", "Au", "Au", "Au", "Au", "Au", "Au", "Au", "Au", "Au", "Au", "Au"], "cell": [[5.829388, 0.0, 0.0], [2.914694, 5.048398, 0.0], [-1.457347, 0.8414, 14.279027]], "positions": [[-0.004726, 0.002728, 0.007514], [1.45361, 2.526356, 0.004536], [2.911366, -0.002051, 0.008936], [4.372154, 2.528107, 0.008936], [1.453392, 0.833569, 2.371451], [2.919498, 3.372939, 2.371451], [4.388583, 0.831849, 2.372353], [5.832508, 3.363797, 2.408094], [2.918496, 1.680605, 4.75079], [4.374699, 4.205464, 4.769937], [5.833939, 1.680188, 4.763754], [7.291272, 4.204363, 4.763754], [4.372983, 2.522536, 7.136505], [5.8313, 5.048414, 7.136505], [1.458535, 2.523513, 7.134859], [2.913898, 5.048858, 7.13531], [5.832148, 3.364005, 9.51283], [4.369538, 0.842845, 9.510876], [2.909275, 3.364261, 9.50771], [1.455796, 0.846762, 9.50771], [1.453868, 4.224371, 11.910819], [-0.016785, 1.677126, 11.910819], [4.369197, 4.208641, 11.872075], [2.916889, 1.681532, 11.912746]]}}, {"cell": "close-packed stack, one Tc in layer 2 from a fault", "dft_version": "0.2.0", "k_mesh": [11, 11, 4], "energy_eV": -308168.6018582896, "stress_GPa": [[-0.1255, 0.028, 0.0205], [0.028, -0.0932, -0.0118], [0.0205, -0.0118, -0.3563]], "total_site_moment_bohr_magnetons": 3.24, "start_made_by": "the ideal lattice", "start_angstrom": {"symbols": ["Au", "Au", "Au", "Au", "Tc", "Au", "Au", "Au", "Au", "Au", "Au", "Au", "Au", "Au", "Au", "Au", "Au", "Au", "Au", "Au", "Au", "Au", "Au", "Au"], "cell": [[5.829388, -0.0, 0.0], [2.914694, 5.048398, 0.0], [-1.457347, 0.8414, 14.279027]], "positions": [[0.0, 0.0, 0.0], [1.457347, 2.524199, 0.0], [2.914694, -0.0, 0.0], [4.372041, 2.524199, 0.0], [1.457347, 0.8414, 2.379838], [2.914694, 3.365599, 2.379838], [4.372041, 0.8414, 2.379838], [5.829388, 3.365599, 2.379838], [2.914694, 1.682799, 4.759676], [4.372041, 4.206999, 4.759676], [5.829388, 1.682799, 4.759676], [7.286735, 4.206999, 4.759676], [4.372041, 2.524199, 7.139513], [5.829388, 5.048398, 7.139513], [1.457347, 2.524199, 7.139513], [2.914694, 5.048398, 7.139513], [5.829388, 3.365599, 9.519351], [4.372041, 0.8414, 9.519351], [2.914694, 3.365599, 9.519351], [1.457347, 0.8414, 9.519351], [1.457347, 4.206999, 11.899189], [-0.0, 1.682799, 11.899189], [4.372041, 4.206999, 11.899189], [2.914694, 1.682799, 11.899189]]}, "relaxed_by_dft_angstrom": {"symbols": ["Au", "Au", "Au", "Au", "Tc", "Au", "Au", "Au", "Au", "Au", "Au", "Au", "Au", "Au", "Au", "Au", "Au", "Au", "Au", "Au", "Au", "Au", "Au", "Au"], "cell": [[5.829388, 0.0, 0.0], [2.914694, 5.048398, 0.0], [-1.457347, 0.8414, 14.279027]], "positions": [[0.003448, 0.009598, 0.033911], [1.450759, 2.516414, 0.033911], [2.893452, 0.012264, 0.034292], [4.369359, 2.525747, -0.01634], [1.456843, 0.841691, 2.389891], [2.914778, 3.36555, 2.390131], [4.372051, 0.840756, 2.390812], [5.829951, 3.365912, 2.390812], [2.912503, 1.673157, 4.737848], [4.379296, 4.213717, 4.737848], [5.847894, 1.672115, 4.738734], [7.290199, 4.204998, 4.786991], [4.37628, 2.521752, 7.116577], [5.831212, 5.047345, 7.143331], [1.463973, 2.519875, 7.134594], [2.921752, 5.044822, 7.134594], [5.828602, 3.362365, 9.504987], [4.374449, 0.843697, 9.504987], [2.914917, 3.36547, 9.514542], [1.454769, 0.842889, 9.506418], [1.448007, 4.212391, 11.896601], [-0.004964, 1.685666, 11.895451], [4.372306, 4.213037, 11.894673], [2.909597, 1.679551, 11.894673]]}}, {"cell": "close-packed stack, one Tc in layer 3 from a fault", "dft_version": "0.2.0", "k_mesh": [11, 11, 4], "energy_eV": -308168.6103839875, "stress_GPa": [[-0.1124, 0.0243, 0.0096], [0.0243, -0.0844, -0.0055], [0.0096, -0.0055, -0.3022]], "total_site_moment_bohr_magnetons": 3.19, "start_made_by": "the ideal lattice", "start_angstrom": {"symbols": ["Au", "Au", "Au", "Au", "Au", "Au", "Au", "Au", "Tc", "Au", "Au", "Au", "Au", "Au", "Au", "Au", "Au", "Au", "Au", "Au", "Au", "Au", "Au", "Au"], "cell": [[5.829388, -0.0, 0.0], [2.914694, 5.048398, 0.0], [-1.457347, 0.8414, 14.279027]], "positions": [[0.0, 0.0, 0.0], [1.457347, 2.524199, 0.0], [2.914694, -0.0, 0.0], [4.372041, 2.524199, 0.0], [1.457347, 0.8414, 2.379838], [2.914694, 3.365599, 2.379838], [4.372041, 0.8414, 2.379838], [5.829388, 3.365599, 2.379838], [2.914694, 1.682799, 4.759676], [4.372041, 4.206999, 4.759676], [5.829388, 1.682799, 4.759676], [7.286735, 4.206999, 4.759676], [4.372041, 2.524199, 7.139513], [5.829388, 5.048398, 7.139513], [1.457347, 2.524199, 7.139513], [2.914694, 5.048398, 7.139513], [5.829388, 3.365599, 9.519351], [4.372041, 0.8414, 9.519351], [2.914694, 3.365599, 9.519351], [1.457347, 0.8414, 9.519351], [1.457347, 4.206999, 11.899189], [-0.0, 1.682799, 11.899189], [4.372041, 4.206999, 11.899189], [2.914694, 1.682799, 11.899189]]}, "relaxed_by_dft_angstrom": {"symbols": ["Au", "Au", "Au", "Au", "Au", "Au", "Au", "Au", "Tc", "Au", "Au", "Au", "Au", "Au", "Au", "Au", "Au", "Au", "Au", "Au", "Au", "Au", "Au", "Au"], "cell": [[5.829388, 0.0, 0.0], [2.914694, 5.048398, 0.0], [-1.457347, 0.8414, 14.279027]], "positions": [[-0.003343, 0.00193, 0.03146], [1.457517, 2.524101, 0.002124], [2.911734, 0.002993, 0.008011], [4.367969, 2.525266, 0.008011], [1.460946, 0.85035, 2.418187], [2.908743, 3.358007, 2.418187], [4.35427, 0.85166, 2.418045], [5.826775, 3.367108, 2.366619], [2.915045, 1.682597, 4.763215], [4.372534, 4.206714, 4.76386], [5.829779, 1.682803, 4.763383], [7.286927, 4.206658, 4.763383], [4.369516, 2.514183, 7.109426], [5.836799, 5.055593, 7.109426], [1.476043, 2.513405, 7.109272], [2.917421, 5.046824, 7.159105], [5.833216, 3.363389, 9.486216], [4.372183, 0.841318, 9.517612], [2.918435, 3.361317, 9.505294], [1.462926, 0.840301, 9.505294], [1.454893, 4.207082, 11.892484], [-0.0013, 1.684883, 11.892484], [4.37082, 4.207704, 11.884624], [2.911585, 1.684595, 11.894548]]}}], "run_times": ["r²SCAN equation of state in the DFT code (1 atoms): 14 s on 16 vCPUs (Intel Xeon).", "vibrations with the learned potential PET-OMat (108 atoms): 68 s on 16 vCPUs (Intel Xeon).", "search for sites, and vibrations, with the learned potential PET-OMat (108 atoms): 103 s on 16 vCPUs (AMD EPYC).", "r²SCAN relaxation, 3 runs (24 to 108 atoms): 36 to 191 s each on 16 vCPUs (AMD EPYC).", "r²SCAN relaxation, 5 runs (24 to 108 atoms): 57 to 409 s each on 60 vCPUs (AMD EPYC).", "search for states of lower symmetry with the learned potential PET-OMat (24 atoms): 13 s on 16 vCPUs (Intel Xeon)."]}